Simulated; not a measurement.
{"material": "amorphous SiO₂/largely crystalline HfO₂ with an oxide layer of 75% Sn and 25% C", "family": "dipole layers between amorphous silica and largely crystalline hafnia", "design": {"dopant": "C", "codopant": "Sn", "share": 75}, "added_cations_1e14_per_cm2": {"C": 1.81, "Sn": 5.44}, "method": "Learned potentials made this structure. NEP89 quenched the two films, and PET-MAD relaxed them, and then, with every mass set to 25 u, melted the middle of the stack at 5000 K, held it at 3200 K for 4.5 ps, cooled it to 1400 K in 9 ps and then to 100 K, and relaxed it. r²SCAN at 500 eV (PAW, Γ point, dipole correction) then relaxed it for up to 12 steps, towards 0.12 eV/Å. Atoms tagged 0 stayed where the potentials put them, and those tagged 2 moved as one body. The undoped stacks' and crystalline oxides' values were calculated beforehand in the DFT code, with the same PAW files. A threshold shift is the vacuum step of a blank, which is the same stack with a layer of HfO₂, less this stack's. In trials with C alone, no chain of bonds joined the silica to the hafnia in 12 of 16 cells. The shift of such a cell is that of two separate faces with the oxide between them, and not of a bonded gate stack. About half of the carbon was free CO₂.", "check_against_measurements": "This method missed its check: for six elements, differences between mean shifts were 0.32 V off, where 0.25 was allowed and predicting no change gives 0.44. That supports a large change's direction, and not its size. The other quantities are unchecked. No measured shift was compared for C. No measured shift was compared for Sn.", "limits": "There is no silicon channel, gate metal or fixed charge, and the layer was put at the interface by hand. The potentials have no explicit long-range electrostatics. PET-MAD's energies favour large dipoles more than r²SCAN's do, so it probably exaggerates differences between layers. The slab's free faces can set its gap. The melt's height is fixed by an assumed volume for each oxide, which the added thickness mostly repeats.", "note": "This is one small glass. Its step scatters from glass to glass by 0.6 to 1.2 V, depending on the layer, so only the mean of many is a prediction. A state's shares are as the DFT code divides it among the atoms, and another division would give other shares.", "zero_of_the_shifts": "The blank only adds HfO₂ to HfO₂, which should shift nothing, yet its vacuum step lies 0.26 ± 0.05 V from that of the stack with no layer, for an unknown cause. So the zero of these shifts is unsure by about that much, and those from the blank were mostly more negative than the measured ones. This layer's mean shift is negative from the blank and positive from the stack with no layer, so the calculation doesn't show which way it moves a threshold.", "threshold_shift_of_all_cells_V": {"mean": -0.036, "standard_error": 0.083, "cells": 109, "mean_from_the_stack_with_no_layer": 0.243}, "r2SCAN": {"vacuum_step_hafnia_less_silica_eV": -1.406, "slab_gap_eV": 2.256, "highest_filled_state_shares": {"Si": 0.0, "O": 0.95, "Hf": 0.05, "Sn": 0.0, "C": 0.0}, "lowest_empty_state_shares": {"Si": 0.01, "O": 0.58, "Hf": 0.06, "Sn": 0.35, "C": 0.0}, "threshold_shift_V": 0.165, "largest_force_left_eV_per_angstrom": 0.344, "dopants": {"C": {"effective_coordination_number": 2.0, "oxygen_bond_angstrom": 1.16, "share_of_its_oxygens_on_Si": 0.0, "share_of_its_oxygens_on_Hf": 0.0}, "Sn": {"effective_coordination_number": 4.29, "oxygen_bond_angstrom": 1.991, "share_of_its_oxygens_on_Si": 0.32, "share_of_its_oxygens_on_Hf": 0.64}}, "Si_O_Si_bridges": 44, "oxygens_on_one_Si": 8, "O_O_bonds": 0}, "structure_from_the_learned_potentials": {"cell_angstrom": [10.5, 10.5, 30.0], "elements": "Si Si O O O O Si Si O Si Si Si O O Si O O O O O Si Si Si O Si Si O O Si Si O Si O O O O O Si Si O O O O O O O O O O O Si O Si O O O Si O O O Si O O O O O O O O Si Si O O O O O Hf Hf Hf O O O Hf O O O O O Hf O Hf O Hf O O O O Hf O O Hf O Hf Hf Hf O O Hf Hf O Hf O O O O O Hf O O O O O Hf Hf Hf O Hf O Hf O O O O O O Hf O O O O O Hf O Hf O Sn O O O O Sn O O O O O Sn O O C O Sn Sn O C O Sn O", "tags": "111011101000100000101010100111110001000011100110010010100101111001100101112111111212122221212121122212221112112222121112212121122211112222221121111111111111111111111111", "positions_angstrom": [[1.105, 0.556, 12.112], [8.127, 1.016, 9.439], [2.084, 5.81, 9.84], [2.651, 1.291, 7.436], [3.559, 8.871, 14.002], [7.944, 9.297, 12.574], [3.977, 8.146, 12.633], [8.625, 1.405, 6.326], [7.65, 6.656, 12.552], [2.862, 2.906, 7.366], [1.826, 6.92, 8.719], [10.411, 3.842, 6.277], [3.385, 6.643, 12.72], [6.499, 3.457, 7.6], [7.624, 4.631, 7.644], [4.256, 3.054, 6.445], [7.015, 5.874, 6.82], [8.949, 10.359, 5.904], [5.58, 8.182, 12.439], [7.37, 8.236, 5.778], [8.941, 0.032, 12.291], [3.783, 0.12, 7.473], [2.701, 4.354, 10.181], [3.461, 9.398, 6.442], [7.115, 8.062, 11.983], [7.291, 8.768, 8.984], [8.755, 1.414, 7.97], [9.308, 1.852, 15.767], [7.978, 1.426, 14.876], [8.003, 3.902, 10.436], [8.38, 1.212, 13.315], [3.914, 5.133, 12.862], [2.096, 7.242, 5.573], [6.136, 8.044, 8.094], [7.091, 1.838, 5.84], [9.486, 4.01, 11.059], [9.135, 4.276, 7.189], [0.604, 6.722, 6.06], [6.324, 7.329, 6.631], [3.176, 3.6, 8.825], [8.721, 9.879, 17.454], [10.461, 9.995, 12.628], [7.566, 2.409, 10.009], [7.843, 4.937, 9.207], [9.776, 2.42, 5.694], [7.36, 8.005, 10.385], [1.606, 8.383, 9.41], [1.421, 3.504, 6.86], [3.222, 7.095, 7.896], [6.964, 4.281, 11.587], [3.409, 7.758, 6.418], [8.639, 8.682, 8.025], [7.018, 5.214, 12.882], [4.869, 7.239, 5.909], [3.406, 8.824, 11.294], [10.0, 7.893, 5.795], [8.78, 8.806, 6.377], [1.764, 0.185, 10.679], [7.026, 10.352, 9.232], [3.827, 4.468, 11.362], [0.272, 3.422, 11.831], [4.926, 2.744, 17.117], [1.514, 3.513, 10.82], [5.224, 0.85, 7.249], [3.758, 9.966, 8.934], [0.142, 1.836, 11.988], [3.196, 4.31, 14.064], [0.204, 5.249, 5.44], [0.657, 6.54, 7.678], [2.648, 9.474, 10.041], [5.748, 2.313, 6.728], [8.968, 0.39, 10.692], [6.238, 5.929, 20.885], [5.616, 2.444, 20.674], [7.941, 2.419, 24.555], [6.345, 9.378, 20.775], [5.739, 0.961, 16.658], [9.506, 3.675, 17.437], [4.943, 7.73, 20.412], [8.784, 7.426, 18.827], [4.744, 1.444, 10.903], [2.691, 5.923, 24.548], [10.138, 7.585, 20.417], [10.383, 2.421, 24.498], [0.376, 4.415, 18.786], [7.943, 5.917, 24.55], [2.684, 9.422, 24.552], [10.336, 7.674, 22.541], [9.087, 7.67, 24.127], [0.101, 4.624, 16.09], [6.5, 9.418, 23.027], [0.949, 2.429, 20.894], [9.088, 0.668, 24.13], [0.959, 5.894, 20.954], [7.614, 4.165, 22.738], [6.246, 7.548, 18.731], [3.485, 0.822, 19.03], [3.835, 0.67, 24.128], [5.087, 0.668, 22.543], [7.616, 0.666, 22.742], [2.295, 9.315, 19.303], [5.087, 7.668, 22.541], [3.835, 7.671, 24.125], [3.837, 4.17, 24.129], [10.238, 0.858, 20.376], [3.985, 0.265, 16.171], [3.669, 6.08, 20.353], [1.251, 5.923, 23.022], [7.698, 9.177, 18.916], [6.179, 0.219, 18.506], [6.501, 5.917, 23.026], [7.615, 7.67, 22.74], [5.087, 4.169, 22.545], [10.338, 0.67, 22.542], [3.815, 8.064, 18.539], [10.384, 5.922, 24.495], [7.584, 5.812, 19.176], [9.088, 9.522, 20.305], [3.794, 9.413, 20.706], [2.365, 7.674, 22.733], [2.366, 0.673, 22.736], [1.068, 9.411, 20.914], [6.5, 2.416, 23.028], [4.859, 4.326, 20.372], [1.248, 9.423, 23.022], [9.835, 1.889, 18.356], [5.094, 0.53, 20.301], [10.379, 9.423, 24.497], [1.252, 2.422, 23.024], [2.69, 2.422, 24.553], [8.889, 2.172, 20.872], [2.224, 0.872, 13.247], [8.948, 5.869, 20.739], [0.957, 0.083, 18.592], [5.126, 9.418, 24.495], [9.088, 4.167, 24.125], [5.132, 2.418, 24.501], [5.133, 5.922, 24.501], [7.936, 9.419, 24.56], [2.366, 4.172, 22.738], [5.474, 6.116, 15.854], [9.85, 3.921, 20.575], [10.338, 4.168, 22.539], [1.968, 5.626, 19.173], [7.106, 0.175, 15.417], [1.499, 4.008, 14.959], [6.832, 2.527, 15.482], [1.171, 7.573, 19.023], [0.473, 4.064, 13.279], [5.626, 4.999, 18.612], [4.634, 6.483, 17.564], [9.23, 7.411, 15.184], [2.864, 5.638, 17.364], [1.901, 2.434, 16.3], [3.136, 3.749, 19.381], [5.124, 1.916, 13.139], [3.129, 2.438, 17.875], [0.826, 6.8, 14.4], [7.803, 4.629, 14.148], [10.271, 7.095, 14.798], [8.357, 3.968, 19.169], [2.614, 10.332, 14.862], [10.279, 0.449, 16.99], [0.933, 9.944, 15.742], [4.934, 1.688, 12.016], [5.458, 5.2, 13.349], [6.613, 4.533, 15.716], [7.956, 5.005, 17.058]]}, "structure_after_r2SCAN": {"cell_angstrom": [10.5, 10.5, 30.0], "elements": "Si Si O O O O Si Si O Si Si Si O O Si O O O O O Si Si Si O Si Si O O Si Si O Si O O O O O Si Si O O O O O O O O O O O Si O Si O O O Si O O O Si O O O O O O O O Si Si O O O O O Hf Hf Hf O O O Hf O O O O O Hf O Hf O Hf O O O O Hf O O Hf O Hf Hf Hf O O Hf Hf O Hf O O O O O Hf O O O O O Hf Hf Hf O Hf O Hf O O O O O O Hf O O O O O Hf O Hf O Sn O O O O Sn O O O O O Sn O O C O Sn Sn O C O Sn O", "tags": "111011101000100000101010100111110001000011100110010010100101111001100101112111111212122221212121122212221112112222121112212121122211112222221121111111111111111111111111", "positions_angstrom": [[1.122, 0.605, 12.034], [8.159, 0.991, 9.423], [2.079, 5.829, 9.844], [2.651, 1.291, 7.436], [3.623, 8.924, 13.946], [8.053, 9.15, 12.498], [3.976, 8.15, 12.582], [8.625, 1.405, 6.326], [7.656, 6.553, 12.532], [2.862, 2.906, 7.366], [1.826, 6.92, 8.719], [10.411, 3.842, 6.277], [3.269, 6.685, 12.666], [6.499, 3.457, 7.6], [7.624, 4.631, 7.644], [4.256, 3.054, 6.445], [7.015, 5.874, 6.82], [8.949, 10.359, 5.904], [5.586, 8.145, 12.357], [7.37, 8.236, 5.778], [8.999, -0.098, 12.16], [3.783, 0.12, 7.473], [2.589, 4.329, 10.147], [3.461, 9.398, 6.442], [7.132, 7.959, 11.945], [7.291, 8.768, 8.984], [8.755, 1.414, 7.97], [9.41, 1.279, 15.566], [8.031, 1.049, 14.694], [7.978, 3.9, 10.446], [8.351, 1.087, 13.116], [3.823, 5.175, 12.807], [2.096, 7.242, 5.573], [6.136, 8.044, 8.094], [7.091, 1.838, 5.84], [9.367, 4.06, 11.253], [9.135, 4.276, 7.189], [0.604, 6.722, 6.06], [6.324, 7.329, 6.631], [3.176, 3.6, 8.825], [8.562, 9.291, 17.183], [10.534, 9.984, 12.548], [7.652, 2.375, 10.04], [7.843, 4.937, 9.207], [9.776, 2.42, 5.694], [7.373, 7.946, 10.347], [1.592, 8.391, 9.394], [1.421, 3.504, 6.86], [3.222, 7.095, 7.896], [6.795, 4.261, 11.45], [3.409, 7.758, 6.418], [8.639, 8.682, 8.025], [6.9, 5.149, 12.774], [4.869, 7.239, 5.909], [3.388, 8.881, 11.28], [10.0, 7.893, 5.795], [8.78, 8.806, 6.377], [1.75, 0.244, 10.586], [7.026, 10.352, 9.232], [3.626, 4.387, 11.395], [0.262, 3.477, 11.838], [5.033, 2.282, 16.93], [1.293, 3.535, 10.604], [5.224, 0.85, 7.249], [3.758, 9.966, 8.934], [0.152, 1.882, 12.024], [3.349, 4.316, 14.102], [0.204, 5.249, 5.44], [0.657, 6.54, 7.678], [2.627, 9.494, 10.014], [5.748, 2.313, 6.728], [9.072, 0.295, 10.581], [6.153, 5.252, 20.625], [5.527, 1.798, 20.4], [7.868, 1.744, 24.291], [6.262, 8.729, 20.534], [5.863, 0.508, 16.502], [9.396, 3.046, 17.179], [4.877, 7.067, 20.163], [8.73, 6.838, 18.584], [4.721, 1.497, 11.058], [2.618, 5.248, 24.284], [10.073, 6.943, 20.155], [10.31, 1.747, 24.234], [0.266, 3.731, 18.552], [7.87, 5.242, 24.286], [2.612, 8.748, 24.288], [10.264, 6.999, 22.277], [9.015, 6.996, 23.863], [0.016, 4.032, 15.917], [6.428, 8.744, 22.763], [0.854, 1.775, 20.63], [9.016, -0.007, 23.866], [0.898, 5.216, 20.676], [7.541, 3.49, 22.474], [6.179, 6.958, 18.537], [3.388, 0.205, 18.849], [3.762, -0.005, 23.864], [5.014, -0.006, 22.279], [7.543, -0.009, 22.477], [2.21, 8.642, 19.048], [5.015, 6.993, 22.277], [3.762, 6.997, 23.86], [3.764, 3.496, 23.865], [10.146, 0.211, 20.132], [3.965, 0.022, 16.167], [3.588, 5.431, 20.03], [1.178, 5.249, 22.757], [7.61, 8.555, 18.706], [6.136, -0.345, 18.309], [6.428, 5.243, 22.762], [7.542, 6.995, 22.475], [5.014, 3.494, 22.28], [10.266, -0.005, 22.278], [3.707, 7.419, 18.227], [10.311, 5.248, 24.231], [7.521, 5.217, 18.902], [9.007, 8.888, 20.076], [3.715, 8.729, 20.431], [2.292, 6.999, 22.469], [2.293, -0.002, 22.472], [0.993, 8.697, 20.651], [6.427, 1.741, 22.764], [4.798, 3.672, 20.094], [1.176, 8.748, 22.758], [9.754, 1.26, 18.153], [4.998, -0.116, 20.071], [10.306, 8.748, 24.233], [1.179, 1.747, 22.76], [2.617, 1.748, 24.289], [8.775, 1.508, 20.636], [2.29, 0.866, 13.128], [8.879, 5.227, 20.462], [0.838, -0.608, 18.376], [5.053, 8.744, 24.231], [9.015, 3.492, 23.861], [5.059, 1.744, 24.237], [5.061, 5.248, 24.237], [7.864, 8.744, 24.296], [2.293, 3.497, 22.474], [5.457, 5.708, 15.698], [9.713, 3.241, 20.32], [10.265, 3.493, 22.275], [1.852, 4.919, 18.93], [7.087, -0.2, 15.099], [1.686, 3.924, 15.006], [7.086, 2.158, 15.55], [1.101, 6.881, 18.743], [0.758, 4.134, 13.198], [5.535, 4.426, 18.318], [4.434, 5.828, 17.315], [9.47, 7.09, 15.186], [2.67, 4.902, 16.963], [2.105, 1.994, 15.903], [3.096, 3.107, 19.05], [5.175, 1.814, 13.313], [3.212, 1.751, 17.554], [1.182, 6.453, 14.894], [7.581, 4.337, 13.979], [10.566, 6.764, 15.047], [8.21, 3.318, 18.901], [2.572, 10.356, 14.765], [10.171, -0.191, 16.8], [0.991, 9.538, 15.565], [4.943, 1.664, 12.178], [5.369, 5.38, 13.135], [6.569, 4.115, 15.624], [7.984, 4.608, 16.871]]}, "run_times": ["melt and quench of 2 cells with the learned potential PET-MAD, 64 runs (168 atoms): 2,251 to 5,944 s each on 4 vCPUs (AMD EPYC, Intel Xeon).", "r²SCAN relaxation, 119 runs (168 atoms): 182 to 920 s each on 16 vCPUs (AMD EPYC, Intel Xeon).", "HSE06 single point, 4 runs (168 atoms): 528 to 928 s each on 16 vCPUs (AMD EPYC, Intel Xeon)."]}